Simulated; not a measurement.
{"formula": "Mn2CrGa", "space_group": "P4/mmm", "property": "relaxed structure and formation energy", "method": {"name": "r²SCAN", "program": "dft", "known_error": "On magnetic metals in our tests, it missed measured formation enthalpies by 0.08 eV per atom and volumes by 2% on average. Its competing phases and elements may have used any of our builds. Put on one zero, their energies agreed within 0.13 meV per atom in nine of ten, but about one magnetic run in fifty ended in another state."}, "notes": ["A learned potential took the relaxation's first steps, and DFT finished it. No distortion of lower symmetry was looked for, except any that an order of spins or orbitals brings, so the crystal may be unstable against one.", "The hull is built from a list of measured and predicted phases of these elements, in the same method. Most of those were relaxed by a learned potential and then loosely by DFT, which in a few left the potential's cell as it was.", "In our tests the cohesive energies of 22 transition metals missed by 0.4 eV per atom on average, and a compound carries its elements' errors in proportion.", "The states at the Fermi level are averaged over about 0.1 eV.", "r²SCAN puts the magnetic metals Cr, Fe and Co too low in energy beside many of their compounds, so one that has been made can seem unstable, most of all where that element is among its competing phases. In our tests, the formation energies of CoSb, Co₂P, Zr₂Co, HfCo₂, FeGe, FeSi and Cr₃Si lay about 0.1 to 0.2 eV per atom above measured ones, but those of Pt's alloys with Cr or Fe (CrPt₃, FePt, FePt₃ and Fe₃Pt) lay about as far below.", "r²SCAN can give a metal moments that are too large, or that the real one lacks, and can choose the wrong order.", "r²SCAN's large moments on Mn made several metals' volumes over 5% too large in our tests."], "structure": {"cell": {"a": 3.129, "c": 5.929}, "sites": [["Mn", "2g", 0, 0, 0.2451], ["Cr", "1c", 0.5, 0.5, 0], ["Ga", "1d", 0.5, 0.5, 0.5]], "relaxed_in": "r²SCAN", "before_relaxation": {"source": "a calculated one from the Alexandria database", "space_group": "P4/mmm", "cell": {"a": 2.88, "c": 5.717}, "sites": [["Mn", "2g", 0, 0, 0.2338], ["Cr", "1c", 0.5, 0.5, 0], ["Ga", "1d", 0.5, 0.5, 0.5]]}}, "values": {"formation_energy_eV_per_atom": -0.103, "energy_above_hull_meV_per_atom": 50, "cohesive_energy_eV_per_atom": 3.3, "band_gap_eV": 0.0, "states_at_fermi_level_per_eV_per_atom": 0.52, "unenhanced_sommerfeld_coefficient_mJ_per_K2_per_mol_of_atoms": 1.23, "density_g_per_cm3": 6.63, "volume_Å3_per_atom": 14.51, "magnetic_order": "ferrimagnetic", "kind_of_order_is_decided_in_this_method": true, "net_moment_μB_per_formula_unit": 4.15, "dimensions_of_bonding": 3, "is_polar": false, "nearest_neighbours_Å": {"Mn–Cr": 2.65, "Mn–Ga": 2.68}, "neighbours": {"Mn": "4 Cr at 2.65 Å, 4 Ga at 2.68 Å and 6 Mn (1 at 2.91, 1 at 3.02 and 4 at 3.13 Å)", "Cr": "8 Mn at 2.65 Å and 2 Ga at 2.96 Å", "Ga": "8 Mn at 2.68 Å, 2 Cr at 2.96 Å and 4 Ga at 3.13 Å"}, "shortest_distances_of_other_pairs_Å": {"Cr–Cr": 3.13}, "lowest_mixture_of_other_formulas": [{"formula": "Mn3Ga", "space_group": "I4/mmm", "share_of_atoms": 0.5, "formation_energy_eV_per_atom": -0.172, "structure_is_from": "the Materials Project"}, {"formula": "MnGa", "space_group": "P4/mmm", "share_of_atoms": 0.25, "formation_energy_eV_per_atom": -0.236, "structure_is_from": "the Materials Project"}, {"formula": "Cr", "share_of_atoms": 0.25}], "energy_above_that_mixture_meV_per_atom": 43}, "notes_on_the_results": {"notes": ["The formation energy is relative to antiferromagnetic δ-Mn (lower in r²SCAN than its usual form), antiferromagnetic bcc Cr and α-Ga.", "The crystal lies 50 meV per atom above another structure of this formula, one built by analogy with a form of Mn₂CrAl, in space group Fm-3m. That structure has a formation energy of −0.153 eV per atom and 14.5 Å³ per atom, and is listed with 4 atoms in its primitive cell. On its own mesh of k-points, that structure's gap is zero in r²SCAN."]}, "run_times": {"relaxation_and_ground_state": ["The learned potential PET-OMat, first guess at the structure, which DFT may not use (4 atoms): 12 s on 4 vCPUs (AMD EPYC).", "r²SCAN single point, 3 runs (4 atoms, spin-polarised): from 13 s (192 k-points) to 26 s (980 k-points, light settings) on 4 vCPUs, summing to 64 s.", "r²SCAN relaxation, 2 runs (4 atoms, spin-polarised): 14 s (648 k-points, 4 steps) and 22 s (810 k-points, 8 steps) on 4 vCPUs.", "r²SCAN relaxation, 7 runs (spin-polarised): from 12 s (8 atoms, 350 k-points, 9 steps) to 27 s (8 atoms, 350 k-points, 13 steps) on 16 vCPUs, summing to 2.2 min.", "r²SCAN single point, 18 runs (spin-polarised, light settings): from 5 s (4 atoms, 784 k-points) to 20 s (8 atoms, 400 k-points) on 4 vCPUs, summing to 3.5 min.", "r²SCAN single point, 3 runs (8 atoms, spin-polarised): from 6 s (400 k-points, light settings) to 16 s (756 k-points) on 16 vCPUs (AMD EPYC), summing to 34 s.", "r²SCAN single point with band energies (4 atoms, 3,584 k-points, bands at 337 k-points, spin-polarised): 12 s on 16 vCPUs (AMD EPYC).", "Together these used 70 vCPU-minutes."]}}